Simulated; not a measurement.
{"formula": "PbO2", "space_group": "Pnma", "property": "band gap", "method": {"name": "HSE06, without phonons or spin–orbit coupling, but for the values that name the coupling", "program": "dft"}, "notes": ["HSE06's band edges were sought on its k-mesh, at points where the ground state's bands lie at or near their edges, and where its own levels pointed to a narrower gap. So a place that symmetry doesn't fix is usually taken from those bands, and is only rough.", "The change that spin–orbit coupling makes to the gap is from HSE06 made self-consistent with it.", "Coordinates of k are in the reciprocal axes of the conventional cell."], "caution": "The crystal's structure or ground state is in some doubt; see the notes after the results.", "structure": {"cell": {"a": 8.086, "b": 3.512, "c": 5.634}, "sites": [["Pb", "4c", 0.1643, 0.25, 0.1499], ["O", "4c", 0.3642, 0.25, 0.8816], ["O", "4c", 0.3899, 0.25, 0.3956]], "relaxed_in": "r²SCAN", "starting_structure": "a calculated one from the Materials Project"}, "values": {"band_gap_eV": 0.47, "gap_type": "indirect", "valence_top_at": "near k = (0, 0.41, 0)", "conduction_bottom_at": "Γ", "least_direct_gap_eV": 0.66, "least_direct_gap_at": "Γ", "band_gap_with_spin_orbit_eV": 0.49, "least_direct_gap_with_spin_orbit_eV": 0.69}, "measured": ["Measured on PbO2 (β, P42/mnm): optical gap 1.7 eV."], "ground_state": {"method": "r²SCAN", "program": "dft", "energy_above_hull_meV_per_atom": 65, "band_gap_eV": 0.0, "band_gap_with_spin_orbit_eV": 0.0, "magnetic_order": "none"}, "notes_on_the_results": {"notes": ["The remaining notes are on the crystal's structure and ground state.", "The crystal lies 65 meV per atom above another structure of this formula, a measured one (COD 9014175) in space group P4_2/mnm.", "The ground state's bands, in r²SCAN, touch or overlap only slightly, and that functional can close a real gap."], "on_the_method": {"known_error": "In our tests on 27 semiconductors to which it gave under 1 eV, HSE06 missed the measured gap by 0.2 eV on average."}}, "run_times": {"this_property": ["HSE06 single point with band energies, 2 runs (12 atoms, 108 k-points): 42 s (bands at 1 k-point) and 46 s (bands at 4 k-points) on 16 vCPUs (AMD EPYC).", "HSE06+SOC single point with band energies, 2 runs (12 atoms, 108 k-points): 5.3 min (bands at 1 k-point) and 6.9 min (bands at 4 k-points) on 16 vCPUs (AMD EPYC).", "Together these used 3.7 vCPU-hours."]}}